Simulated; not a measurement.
{"formula": "Bi2S6O21", "space_group": "P-1", "property": "Seebeck coefficient against doping and temperature", "of": {"carriers": "electrons"}, "method": {"name": "Boltzmann equation at a constant relaxation time, on r²SCAN's bands with spin–orbit coupling", "program": "The DFT code and BoltzTraP2 26.3.1", "known_error": "In our only tests with gaps over 1 eV in r²SCAN, on three oxides and TiCoSb, whose gaps reach 2.2 eV, it fell short of all 14 measured coefficients, typically by a third. Our checks add no k-points between the lines that a note describes, so a value can occasionally be off by several times what they show, above all where many bands cross near an edge, as in a supercell."}, "notes": ["Each mass is that of one parabolic band with as many electrons and the same conductivity or Seebeck coefficient.", "While one sign of carrier conducts, the coefficient depends on how the relaxation time changes with energy, and not on its length. The second set of values has scattering in proportion to the density of states, which in doped crystals missed measurements by more, nearly always falling short, and sometimes had the wrong sign.", "The highest power factor is sought among the dopings of 10¹⁷ to 10²¹ per cm³ that give the coefficient the carriers' own sign, and leave the Fermi level within 0.5 eV of the gap.", "Doping only moves the Fermi level in the static crystal's bands, which is crude at 10²¹ per cm³. Phonon drag and polarons are left out, and whether the crystal can be so doped or so heated isn't calculated.", "The remaining notes are on the crystal's structure and ground state.", "With spin–orbit coupling a gap in r²SCAN is usually too narrow, so it needn't be nearer the real one than the gap without."], "caution": "Some of these results are doubtful; see the notes after them.", "values": {"net_doping_per_cm3": [1e+18, 1e+19, 1e+20, 1e+21], "seebeck_coefficient_microvolt_per_K": {"300 K": [-703, -504, -305, -94], "600 K": [-727, -528, -329, -119], "900 K": [-741, -542, -343, -134]}, "seebeck_coefficient_with_scattering_by_density_of_states_microvolt_per_K": {"300 K": [-713, -514, -315, -102], "600 K": [-731, -532, -333, -121], "900 K": [-745, -546, -347, -139]}, "seebeck_coefficient_by_axis_microvolt_per_K": {"best conducting": {"300 K": [-706, -507, -307, -95], "600 K": [-727, -528, -329, -118], "900 K": [-739, -540, -341, -131]}, "second": {"300 K": [-686, -487, -288, -86], "600 K": [-724, -525, -326, -121], "900 K": [-752, -553, -354, -154]}, "third": {"300 K": [-700, -502, -304, -111], "600 K": [-741, -542, -343, -138], "900 K": [-756, -558, -358, -152]}}, "conductivity_over_relaxation_time_1e18_per_ohm_m_s": {"300 K": [0.0029, 0.029, 0.29, 2.3], "600 K": [0.0019, 0.019, 0.18, 1.5], "900 K": [0.0013, 0.013, 0.13, 1.1]}, "conductivity_over_relaxation_time_by_axis_1e18_per_ohm_m_s": {"best conducting": {"300 K": [0.0074, 0.073, 0.72, 6.0], "600 K": [0.0048, 0.048, 0.47, 3.9], "900 K": [0.0034, 0.034, 0.34, 2.8]}, "second": {"300 K": [0.0012, 0.012, 0.12, 0.83], "600 K": [0.00071, 0.0071, 0.069, 0.55], "900 K": [0.00052, 0.0051, 0.051, 0.43]}, "third": {"300 K": [0.00021, 0.0021, 0.021, 0.16], "600 K": [0.00015, 0.0015, 0.014, 0.12], "900 K": [0.00011, 0.0011, 0.011, 0.097]}}, "fermi_level_above_the_conduction_band_bottom_eV": {"300 K": [-0.17, -0.11, -0.05, 0.03], "600 K": [-0.38, -0.26, -0.14, 0.0], "900 K": [-0.59, -0.41, -0.23, -0.04]}, "conductivity_mass_in_electron_masses": {"300 K": [9.6, 9.7, 9.8, 12], "600 K": [15, 15, 15, 19], "900 K": [21, 21, 21, 26]}, "seebeck_mass_in_electron_masses": {"300 K": [5.1, 5.0, 4.9, 3.4], "600 K": [3.1, 3.0, 3.0, 2.2], "900 K": [2.3, 2.3, 2.2, 1.7]}, "highest_power_factor_over_relaxation_time_1e10_W_per_m_K2_s": {"300 K": 3.6, "600 K": 2.9, "900 K": 2.4}, "doping_at_that_power_factor_per_cm3": {"300 K": 4e+20, "600 K": 4e+20, "900 K": 5e+20}, "seebeck_coefficient_at_that_power_factor_microvolt_per_K": {"300 K": -192, "600 K": -199, "900 K": -203}, "gap_of_these_bands_eV": 3.76}, "structure": {"cell": {"a": 6.623, "b": 10.239, "c": 11.66, "alpha": 90.78, "beta": 96.42, "gamma": 94.46}, "sites": [["Bi", "2i", 0.0821, 0.0927, 0.2639], ["Bi", "2i", 0.3326, 0.4138, 0.7196], ["S", "2i", 0.0812, 0.8112, 0.4512], ["S", "2i", 0.1413, 0.445, 0.2375], ["S", "2i", 0.172, 0.1672, 0.9297], ["S", "2i", 0.2023, 0.6686, 0.9063], ["S", "2i", 0.4268, 0.0694, 0.7733], ["S", "2i", 0.4586, 0.7022, 0.5398], ["O", "2i", 0.0028, 0.9106, 0.1304], ["O", "2i", 0.0054, 0.5087, 0.6904], ["O", "2i", 0.0236, 0.422, 0.1108], ["O", "2i", 0.0314, 0.8035, 0.569], ["O", "2i", 0.0747, 0.2476, 0.6344], ["O", "2i", 0.16, 0.9409, 0.42], ["O", "2i", 0.1761, 0.7761, 0.8259], ["O", "2i", 0.1834, 0.1666, 0.0529], ["O", "2i", 0.206, 0.2969, 0.8826], ["O", "2i", 0.2148, 0.3203, 0.2734], ["O", "2i", 0.2256, 0.703, 0.0254], ["O", "2i", 0.2433, 0.0081, 0.707], ["O", "2i", 0.2609, 0.7162, 0.442], ["O", "2i", 0.306, 0.5423, 0.2217], ["O", "2i", 0.3455, 0.5789, 0.8708], ["O", "2i", 0.3702, 0.0881, 0.9049], ["O", "2i", 0.3736, 0.6258, 0.6294], ["O", "2i", 0.4087, 0.0141, 0.2096], ["O", "2i", 0.4178, 0.3733, 0.5282], ["O", "2i", 0.4577, 0.1683, 0.426], ["O", "2i", 0.4846, 0.1992, 0.7338]], "relaxed_in": "r²SCAN", "starting_structure": "a calculated one from the Materials Project"}, "ground_state": {"method": "r²SCAN", "program": "dft", "energy_above_hull_meV_per_atom": 0, "magnetic_order": "none"}, "notes_on_the_results": {"notes": ["The electrons are so heavy that they may hop rather than move in bands, which the calculation assumes.", "The bands have a gap of 3.76 eV, against a gap of 4.92 eV without spin–orbit coupling.", "Within 0.3 eV of their bottom, the conduction bands have minima at the zone-boundary point k = (0, 0, 0.5) (one valley), at the zone-boundary point k = (0.5, 0, −0.5) (one valley, 0.06 eV higher), at a point near k = (0.28, 0.25, 0.17) (2 valleys, 0.28 eV higher) and at a point near k = (0.3, −0.25, 0.17) (2 valleys, 0.29 eV higher). Here k is in the reciprocal axes of the conventional cell. Valleys with a barrier of under 15 meV between them count as one. Where two bands cross, the interpolation can make the crossing look like a valley.", "The sums count the calculated bands' states within 1.2 eV of the band edges, with BoltzTraP2's limit on the Fermi function's argument (fd._FD_XMAX) set to 60. For the second set, our script finds the mean squared velocity at each energy in bins of 0.005 meV, on up to eight randomly shifted k-meshes.", "BoltzTraP2 interpolated the bands from 158 k-points that symmetry leaves distinct, and misses further points near the edges by about 2 meV. The crystal's lattice planes lie up to 11.6 Å apart, so each k-point near a band edge was put on a line of 12 across the zone, at right angles to those planes. As a check, the sums were repeated with lines of half as many, and with a Fourier series that is smoother from one line to the next, each time with other random shifts. That changes the given tables of Seebeck coefficients and conductivities by 3% or less, with a coefficient's size taken as at least 86 μV/K and at most 500.", "The values without an axis are for grains of all orientations side by side. In so low a symmetry the axes are the conductivity's principal ones, which are found anew at each doping and temperature. It can conduct under 5% as well along the third as it does at best, so the coefficient there is of little use.", "The remaining notes are on the crystal's structure and ground state.", "The ground state's band edges weren't searched for again with spin–orbit coupling, so its gap with that may be too wide.", "Without spin–orbit coupling, a wide gap in r²SCAN of an oxide of Bi is typically within about 10% of the measured edge of absorption."]}, "run_times": {"this_property": ["r²SCAN+SOC single point with band energies, 2 runs (58 atoms, 16 k-points): 3.4 min (bands at 43 k-points) and 3.8 min (bands at 31 k-points) on 16 vCPUs (Intel Xeon).", "r²SCAN+SOC single point with band energies, 2 runs (58 atoms, 16 k-points, bands at 63 k-points): 3.4 to 4.0 min each on 16 vCPUs (Intel Xeon).", "BoltzTraP2, band interpolation and Boltzmann transport, 3 runs (58 atoms, 28 bands): from 10 s (80 irreducible k-points) to 14 s (158 irreducible k-points) on 4 vCPUs (AMD EPYC), summing to 37 s.", "BoltzTraP2, band interpolation and search for valleys (58 atoms, 28 bands, 38 irreducible k-points): 3 s on 4 vCPUs (AMD EPYC).", "Together these used 3.9 vCPU-hours."]}}